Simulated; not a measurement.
{"formula": "K2Mg3Br8", "space_group": "C2/m", "property": "electric field gradients and quadrupole couplings", "method": {"name": "r²SCAN+rVV10", "program": "dft", "known_error": "In our tests on 74 crystals, 83 quadrupole couplings of various elements lay typically 10% from the measured ones, and within 25% four times in five, though small ones can be far off."}, "notes": ["The gradients are for atoms at rest. Vzz is the tensor's principal value of largest size. A coupling is the size of eQVzz/h, for the isotope's tabulated quadrupole moment Q (Stone, IAEA, INDC(NDS)-0833, 2021). A site's number counts its element's sites in the structure's order.", "The remaining notes are on the crystal's structure and ground state.", "The gap of a halide in r²SCAN+rVV10 is typically 25 to 35% too narrow, by our tests."], "values": {"sites": {"K": {"Vzz_1e21_V_per_m2": -1.64, "asymmetry": 0.12, "isotope": "39K", "quadrupole_coupling_size_MHz": 2.39, "highest_NQR_line_MHz": 1.2}, "Mg1": {"Vzz_1e21_V_per_m2": 0.67, "asymmetry": 0.13, "isotope": "25Mg", "quadrupole_coupling_size_MHz": 3.22, "highest_NQR_line_MHz": 0.963}, "Mg2": {"Vzz_1e21_V_per_m2": -0.26, "asymmetry": 0.55, "isotope": "25Mg", "quadrupole_coupling_size_MHz": 1.26, "highest_NQR_line_MHz": 0.36}, "Br1": {"Vzz_1e21_V_per_m2": -3.32, "asymmetry": 0.15, "Vzz_axis": "at 64° to its shortest bond (to Mg)", "isotope": "79Br", "quadrupole_coupling_size_MHz": 24.8, "highest_NQR_line_MHz": 12.4}, "Br2": {"Vzz_1e21_V_per_m2": -14.5, "asymmetry": 0.23, "Vzz_axis": "at 89° to its shortest bond (to Mg)", "isotope": "79Br", "quadrupole_coupling_size_MHz": 108, "highest_NQR_line_MHz": 54.5}, "Br3": {"Vzz_1e21_V_per_m2": -12.3, "asymmetry": 0.24, "Vzz_axis": "at 85° to its shortest bond (to Mg)", "isotope": "79Br", "quadrupole_coupling_size_MHz": 92.1, "highest_NQR_line_MHz": 46.5}}}, "structure": {"cell": {"a": 15.626, "b": 7.876, "c": 6.827, "beta": 107.53}, "sites": [["K", "4i", 0.2606, 0, 0.8329], ["Mg", "2a", 0, 0, 0], ["Mg", "4h", 0, 0.2609, 0.5], ["Br", "4i", 0.0997, 0, 0.3997], ["Br", "4i", 0.392, 0, 0.5548], ["Br", "8j", 0.0978, 0.2363, 0.893]], "relaxed_in": "r²SCAN+rVV10", "starting_structure": "a calculated one from the Alexandria database"}, "ground_state": {"method": "r²SCAN+rVV10", "program": "dft", "energy_above_hull_meV_per_atom": 32, "magnetic_order": "none"}, "notes_on_the_results": {"notes": ["By Löwdin's projections, Br1's p orbital along the axis of Vzz holds 1.92 electrons, and the two across it 1.90 each on average; Br2's p orbital along the axis of Vzz holds 1.97 electrons, and the two across it 1.89 each on average; Br3's p orbital along the axis of Vzz holds 1.96 electrons, and the two across it 1.89 each on average. These counts move charge from anions to cations, so they compare only between sites with like neighbours, and to about 0.03 electron. In our tests an imbalance of under 0.2 electron followed the gradient poorly."]}, "run_times": {"this_property": ["r²SCAN+rVV10 single point with electric field gradients (13 atoms, 120 k-points): 10 s on 16 vCPUs (AMD EPYC).", "r²SCAN+rVV10 single point (13 atoms, 120 k-points): 11 s on 16 vCPUs (Intel Xeon).", "Together these used 5.6 vCPU-minutes."]}}